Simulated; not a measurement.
{"formula": "CsTa(PO4)2", "space_group": "C2/m", "property": "Seebeck coefficient against doping and temperature", "of": {"carriers": "holes"}, "method": {"name": "Boltzmann equation at a constant relaxation time, on HSE06's bands with spin–orbit coupling, as our own script fitted them to its levels and r²SCAN's", "program": "The DFT code and BoltzTraP2 26.3.1", "known_error": "In our only tests with gaps over 1 eV in r²SCAN, on three oxides and TiCoSb, whose gaps reach 2.2 eV, it fell short of all 14 measured coefficients, typically by a third. Our checks add no k-points between the lines that a note describes, so a value can occasionally be off by several times what they show, above all where many bands cross near an edge, as in a supercell."}, "notes": ["Each mass is that of one parabolic band with as many holes and the same conductivity or Seebeck coefficient.", "The values without an axis are for grains of all orientations side by side. In so low a symmetry the axes are the conductivity's principal ones, which are found anew at each doping and temperature.", "While one sign of carrier conducts, the coefficient depends on how the relaxation time changes with energy, and not on its length. The second set of values has scattering in proportion to the density of states, which in doped crystals missed measurements by more, nearly always falling short, and sometimes had the wrong sign.", "Doping only moves the Fermi level in the static crystal's bands, which is crude at 10²¹ per cm³. Phonon drag and polarons are left out, and whether the crystal can be so doped or so heated isn't calculated.", "The remaining notes are on the crystal's structure and ground state.", "In a wide-gap oxide of Ti, V, Nb, Ta, Mo or W, the gap in r²SCAN is typically 0 to 15% below the measured edge of absorption, by our tests."], "caution": "Some of these results are doubtful; see the notes after them.", "structure": {"cell": {"a": 8.737, "b": 5.246, "c": 8.879, "beta": 93.39}, "sites": [["Cs", "2a", 0, 0, 0], ["Ta", "2c", 0, 0, 0.5], ["P", "4i", 0.3563, 0, 0.6922], ["O", "4i", 0.2113, 0, 0.5813], ["O", "4i", 0.322, 0, 0.8531], ["O", "8j", 0.0486, 0.2636, 0.3521]], "relaxed_in": "r²SCAN", "starting_structure": "a calculated one from the Materials Project"}, "values": {"net_doping_per_cm3": [1e+18, 1e+19, 1e+20, 1e+21], "seebeck_coefficient_microvolt_per_K": {"300 K": [713, 515, 317, 122], "600 K": [786, 587, 389, 195], "900 K": [833, 635, 437, 241]}, "seebeck_coefficient_with_scattering_by_density_of_states_microvolt_per_K": {"300 K": [686, 488, 290, 92], "600 K": [748, 550, 352, 154], "900 K": [799, 601, 403, 207]}, "seebeck_coefficient_by_axis_microvolt_per_K": {"best conducting": {"300 K": [709, 510, 312, 114], "600 K": [768, 569, 371, 173], "900 K": [811, 612, 414, 217]}, "second": {"300 K": [742, 544, 348, 165], "600 K": [840, 642, 444, 251], "900 K": [875, 677, 479, 281]}, "third": {"300 K": [705, 507, 308, 117], "600 K": [804, 606, 408, 221], "900 K": [863, 665, 467, 273]}}, "conductivity_over_relaxation_time_1e18_per_ohm_m_s": {"300 K": [0.005, 0.05, 0.5, 4.2], "600 K": [0.003, 0.03, 0.3, 2.6], "900 K": [0.002, 0.02, 0.2, 1.8]}, "conductivity_over_relaxation_time_by_axis_1e18_per_ohm_m_s": {"best conducting": {"300 K": [0.012, 0.12, 1.1, 9.5], "600 K": [0.0063, 0.063, 0.62, 5.3], "900 K": [0.0038, 0.038, 0.38, 3.4]}, "second": {"300 K": [0.0021, 0.021, 0.21, 2.0], "600 K": [0.0018, 0.018, 0.18, 1.8], "900 K": [0.0015, 0.015, 0.15, 1.5]}, "third": {"300 K": [0.0015, 0.015, 0.15, 1.2], "600 K": [0.00091, 0.0091, 0.09, 0.81], "900 K": [0.00068, 0.0068, 0.068, 0.64]}}, "fermi_level_below_the_valence_band_top_eV": {"300 K": [-0.16, -0.1, -0.04, 0.03], "600 K": [-0.38, -0.26, -0.14, -0.02], "900 K": [-0.63, -0.45, -0.27, -0.08]}, "conductivity_mass_in_electron_masses": {"300 K": [5.6, 5.6, 5.7, 6.6], "600 K": [9.4, 9.4, 9.5, 11], "900 K": [14, 14, 14, 15]}, "seebeck_mass_in_electron_masses": {"300 K": [5.5, 5.5, 5.4, 4.6], "600 K": [4.8, 4.8, 4.8, 4.6], "900 K": [4.6, 4.6, 4.6, 4.5]}, "highest_power_factor_over_relaxation_time_1e10_W_per_m_K2_s": {"300 K": 7.5, "600 K": 10, "900 K": 11}, "doping_at_that_power_factor_per_cm3": {"300 K": 5e+20, "600 K": 1e+21, "900 K": 1e+21}, "seebeck_coefficient_at_that_power_factor_microvolt_per_K": {"300 K": 182, "600 K": 195, "900 K": 241}, "gap_of_these_bands_eV": 5.04}, "ground_state": {"method": "r²SCAN", "program": "dft", "energy_above_hull_meV_per_atom": 0, "magnetic_order": "none"}, "notes_on_the_results": {"notes": ["The holes are so heavy that they may hop rather than move in bands, which the calculation assumes.", "The bands are r²SCAN's, corrected by a fit to HSE06's own levels at 53 k-points. Near the edges the fit misses a point that is left out of it by about 1 meV, on average.", "The bands have a gap of 5.04 eV, against a gap of 3.90 eV in r²SCAN with spin–orbit coupling.", "Within 0.3 eV of their top, the valence bands have maxima at the zone-boundary point k = (1, 0, −0.5) (one valley), at the zone-boundary point k = (1, 0, 0) (one valley, 0.13 eV lower), at the zone-boundary point k = (0, 0, 0.5) (one valley, 0.16 eV lower), at the zone-boundary point k = (1, 0, 0) (one valley, 0.19 eV lower) and further off at other points. Here k is in the reciprocal axes of the conventional cell. Valleys with a barrier of under 15 meV between them count as one. Where two bands cross, the interpolation can make the crossing look like a valley.", "The sums count the calculated bands' states within 1.2 eV of the band edges, with BoltzTraP2's limit on the Fermi function's argument (fd._FD_XMAX) set to 60. For the second set, our script finds the mean squared velocity at each energy in bins of 0.005 meV, on up to eight randomly shifted k-meshes.", "BoltzTraP2 interpolated the bands from 387 k-points that symmetry leaves distinct, and misses further points near the edges by about 1 meV. The crystal's lattice planes lie up to 8.9 Å apart, so each k-point near a band edge was put on a line of 12 across the zone, at right angles to those planes. As a check, the sums were repeated with lines of half as many, and with a Fourier series that is smoother from one line to the next, each time with other random shifts. That changes the given tables of Seebeck coefficients and conductivities by 1% or less, with a coefficient's size taken as at least 86 μV/K and at most 500.", "The highest power factor is sought among the dopings of 10¹⁷ to 10²¹ per cm³ that give the coefficient the carriers' own sign, and leave the Fermi level within 0.5 eV of the gap. At 600 and 900 K it is still rising at one of those limits."]}, "run_times": {"this_property": ["r²SCAN+SOC single point with band energies, 3 runs (12 atoms, 50 k-points): from 9 s (bands at 11 k-points) to 25 s (bands at 123 k-points) on 16 vCPUs, summing to 52 s.", "Gaussian-process model of a hybrid's correction to the bands, 3 runs: 1 s each on 4 vCPUs, summing to 3 s.", "HSE06+SOC single point with band energies, 2 runs (12 atoms, 24 k-points, light settings): 87 s (bands at 23 k-points) and 2.1 min (bands at 19 k-points) on 16 vCPUs (Intel Xeon).", "r²SCAN+SOC single point with band energies, 2 runs (12 atoms, 50 k-points): 15 s (bands at 128 k-points) and 16 s (bands at 129 k-points) on 16 vCPUs (Intel Xeon).", "BoltzTraP2, band interpolation and Boltzmann transport, 3 runs (12 atoms, 9 bands): from 18 s (198 irreducible k-points) to 20 s (387 irreducible k-points) on 4 vCPUs (AMD EPYC), summing to 57 s.", "BoltzTraP2, band interpolation and search for valleys (12 atoms, 9 bands, 136 irreducible k-points): 2 s on 4 vCPUs (AMD EPYC).", "Together these used 83 vCPU-minutes."]}}